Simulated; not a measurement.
{"formula": "Rb2BiNpTe4", "space_group": "P2/m", "property": "magnetic ground state among collinear orders", "method": {"name": "r²SCAN+rVV10", "program": "dft", "known_error": "On compounds of Ce, Yb and the actinides in our tests, it told rightly whether a magnet has a net moment or is an antiferromagnet in 29 of 41, and gave moments to 30 of 43 that have no magnetic order."}, "notes": ["The moments are spins alone, and a site's is that within a sphere whose radius is about 0.4 of its atom's shortest bond.", "A label such as Te2 counts that element's sites, in the structure's order.", "The values with spin–orbit coupling rest on a further run, with no atom moved and the spins started along c. All the others leave it out. A small change in an actinide's spin doesn't show that the coupling matters little.", "A partly filled 5f shell has several states in r²SCAN, and a calculation can end in one that is up to 0.1 eV per atom above the lowest, with another gap and another ranking of the magnetic orders.", "The moments on neptunium are the spins alone, without the orbital moment, which opposes the spin and is usually as large or larger. The real moments on neptunium, and their order, may be quite different, or they may vanish.", "The ground state's two gaps alone don't show whether spin–orbit coupling has inverted the bands.", "With moments on an open 5f shell, the gap in r²SCAN+rVV10 was typically one to two thirds of HSE06's in our tests, both without spin–orbit coupling, which may narrow them.", "With spin–orbit coupling a gap in r²SCAN+rVV10 is usually too narrow, unless the bands are inverted, so it needn't be nearer the real one than the gap without."], "caution": "Some of these results are doubtful; see the notes after them.", "structure": {"cell": {"a": 7.955, "b": 4.586, "c": 8.864, "beta": 107.33}, "sites": [["Rb", "1a", 0, 0, 0], ["Rb", "1e", 0.5, 0.5, 0], ["Bi", "1f", 0, 0.5, 0.5], ["Np", "1g", 0.5, 0, 0.5], ["Te", "2m", 0.2346, 0, 0.7056], ["Te", "2n", 0.2639, 0.5, 0.2929]], "relaxed_in": "r²SCAN+rVV10", "starting_structure": "a calculated one from the Alexandria database"}, "values": {"magnetic_order": "antiferromagnetic", "kind_of_order_is_decided_in_this_method": true, "net_moment_μB_per_formula_unit": 0.0, "site_moments_μB": {"Np": [3.85, -3.85], "Te2": [0.04, -0.04]}, "with_spin_orbit": {"sizes_of_spin_moments_μB": {"Np": 3.71}}, "without_it_on_the_same_k_points": {"sizes_of_spin_moments_μB": {"Np": 3.85}}, "list_of_orders": [{"order": "the ground state's order (spins opposed in none of the Np–Np pairs at 4.59 Å, all at 7.95 Å and all at 8.86 Å)", "energy_meV_per_magnetic_atom": -1.5}, {"order": "parallel spins", "energy_meV_per_magnetic_atom": 0}, {"order": "spins opposed in none of the Np–Np pairs at 4.59 Å, none at 7.95 Å and all at 8.86 Å", "energy_meV_per_magnetic_atom": 0.0}, {"order": "spins opposed in half of the Np–Np pairs at 4.59 Å, none at 7.95 Å and all at 8.86 Å", "energy_meV_per_magnetic_atom": 2.3}, {"order": "spins opposed in all of the Np–Np pairs at 4.59 Å, none at 7.95 Å and none at 8.86 Å", "energy_meV_per_magnetic_atom": 4.4}]}, "ground_state": {"method": "r²SCAN+rVV10", "program": "dft", "energy_above_hull_meV_per_atom": 6}, "notes_on_the_results": {"notes": ["By their coarse meshes of k-points, the list's energies can be several meV off.", "Spins are parallel out to 4.59 Å, and opposed in all of the Np–Np pairs at 7.95 Å and in all at 8.86 Å. The spins form alternating (1 0 −1) layers, 6.7 Å apart.", "This is the lowest state found from nine collinear starts. The list's distances and energies, per Np, are from rougher runs with fewer k-points, on the structure relaxed from parallel spins. With the full k-points, and relaxed only where that promised a gain, this state lies 1.0 meV per Np below parallel spins. Relaxing this order promised next to no gain, so its structure is the one to which the parallel start relaxed. The list leaves out further states, from +4.5 up."]}}